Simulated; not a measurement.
{"formula": "PdAgSb4", "space_group": "P2_1/c", "property": "relaxed structure and formation energy", "method": {"name": "r²SCAN", "program": "dft", "known_error": "On compounds other than oxides and halides in our tests, it missed measured formation enthalpies by 0.06 eV per atom and volumes by 1.6% on average. Its competing phases and elements may have used any of our builds. Put on one zero, their energies agreed within 0.13 meV per atom in nine of ten, but about one magnetic run in fifty ended in another state."}, "notes": ["A learned potential took the relaxation's first steps, and DFT finished it. No distortion of lower symmetry was looked for, except any that an order of spins or orbitals brings, so the crystal may be unstable against one.", "The values with spin–orbit coupling rest on a further run, with no atom moved. All the others leave it out.", "The hull is built from a list of measured and predicted phases of these elements, in the same method. Most of those were relaxed by a learned potential and then loosely by DFT, which in a few left the potential's cell as it was.", "In our tests the cohesive energies of 22 transition metals missed by 0.4 eV per atom on average, and a compound carries its elements' errors in proportion.", "The states at the Fermi level are averaged over about 0.1 eV.", "A label such as Sb1 counts that element's sites, in the structure's order.", "The formation energy is relative to fcc Pd (ferromagnetic in r²SCAN, unlike the real metal; the moments lower that metal by about 10 meV per Pd atom), fcc Ag and rhombohedral Sb.", "Our list of phases has no other structure of this formula, so none was compared."], "values": {"formation_energy_eV_per_atom": -0.088, "energy_above_hull_meV_per_atom": 84, "cohesive_energy_eV_per_atom": 2.95, "band_gap_eV": 0.0, "states_at_fermi_level_per_eV_per_atom": 0.49, "unenhanced_sommerfeld_coefficient_mJ_per_K2_per_mol_of_atoms": 1.17, "density_g_per_cm3": 7.93, "volume_Å3_per_atom": 24.47, "magnetic_order": "none", "formation_energy_with_spin_orbit_eV_per_atom": -0.088, "band_gap_with_spin_orbit_eV": 0.0, "states_at_fermi_level_with_spin_orbit_per_eV_per_atom": 0.5, "dimensions_of_bonding": 3, "is_polar": false, "nearest_neighbours_Å": {"Pd–Sb": 2.68, "Ag–Sb": 2.79}, "neighbours": {"Pd": "6 Sb (2 at 2.68, 2 at 2.71 and 2 at 2.72 Å) [octahedron, angles 84 to 96°]", "Ag": "6 Sb (2 at 2.79, 2 at 2.80 and 2 at 2.84 Å) [octahedron, angles 84 to 96°]", "Sb1": "2 Pd at 2.71 and 2.72 Å, 1 Ag at 2.84 Å and 1 Sb at 2.87 Å", "Sb2": "1 Pd at 2.68 Å, 2 Ag at 2.79 and 2.80 Å and 1 Sb at 2.86 Å"}, "lowest_mixture_of_other_formulas": [{"formula": "PdSb2", "space_group": "Pa-3", "share_of_atoms": 0.5, "formation_energy_eV_per_atom": -0.344, "structure_is_from": "the Materials Project"}, {"formula": "Sb", "share_of_atoms": 0.333}, {"formula": "Ag", "share_of_atoms": 0.167}], "energy_above_that_mixture_meV_per_atom": 84}, "structure": {"cell": {"a": 6.652, "b": 6.645, "c": 6.642, "beta": 90.15}, "sites": [["Pd", "2a", 0, 0, 0], ["Ag", "2d", 0.5, 0, 0.5], ["Sb", "4e", 0.1147, 0.1294, 0.3704], ["Sb", "4e", 0.3663, 0.6199, 0.3814]], "relaxed_in": "r²SCAN", "before_relaxation": {"source": "a calculated one from the Alexandria database", "space_group": "P2_1/c", "cell": {"a": 6.699, "b": 6.68, "c": 6.68, "beta": 90.16}, "sites": [["Pd", "2a", 0, 0, 0], ["Ag", "2d", 0.5, 0, 0.5], ["Sb", "4e", 0.1155, 0.1304, 0.3695], ["Sb", "4e", 0.3649, 0.6208, 0.3808]]}}, "notes_on_the_results": {"notes": ["No lower state came from starting with parallel spins."]}, "run_times": {"relaxation_and_ground_state": ["The learned potential PET-MAD, first guess at the structure, which DFT may not use (12 atoms): 12 s on 4 vCPUs (AMD EPYC).", "r²SCAN single point, 2 runs (12 atoms): 29 s (108 k-points, light settings) and 34 s (36 k-points, spin-polarised) on 4 vCPUs (Intel Xeon).", "r²SCAN single point, 3 runs (12 atoms): from 10 s (108 k-points, spin-polarised, light settings) to 21 s (320 k-points) on 16 vCPUs (Intel Xeon), summing to 47 s.", "r²SCAN relaxation (12 atoms, 128 k-points, 5 steps): 12 s on 16 vCPUs (Intel Xeon).", "r²SCAN single point with band energies (12 atoms, 150 k-points, bands at 236 k-points): 18 s on 16 vCPUs (Intel Xeon).", "r²SCAN single point with density of states (12 atoms, 54 k-points, 432-point k-mesh for the density of states): 14 s on 16 vCPUs (Intel Xeon).", "r²SCAN+SOC single point with density of states (12 atoms, 54 k-points, 432-point k-mesh for the density of states): 29 s on 16 vCPUs (AMD EPYC).", "Together these used 37 vCPU-minutes."]}}